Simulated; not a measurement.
{"formula": "Li4P2O7", "space_group": "C2/c", "property": "spin–orbit splittings at the band edges", "method": {"name": "r²SCAN with spin–orbit coupling", "program": "dft", "known_error": "In our tests on 11 semiconductors with no atom heavier than tellurium, r²SCAN's split-off energies were typically 5% under the measured ones (in Carrier and Wei, arXiv:cond-mat/0403409), while its gaps are usually too narrow, and its spin splittings have had only one test against measurement (Sakano et al., arXiv:1205.3005)."}, "notes": ["The bands, and so the gap, were made self-consistent with spin–orbit coupling, with no atom moved.", "The crystal has an inversion, which with time reversal keeps every level twofold, so no band's spins are split.", "Coordinates of k are in the reciprocal axes of the conventional cell.", "The remaining notes are on the crystal's structure and ground state.", "The gap in r²SCAN is typically 20 to 30% too narrow, by our tests."], "structure": {"cell": {"a": 12.98, "b": 5.104, "c": 8.974, "beta": 104.28}, "sites": [["Li", "8f", 0.0813, 0.1563, 0.0428], ["Li", "8f", 0.2346, 0.11, 0.8521], ["P", "8f", 0.1054, 0.3689, 0.3597], ["O", "4e", 0, 0.4976, 0.25], ["O", "8f", 0.0687, 0.1848, 0.4674], ["O", "8f", 0.1641, 0.3924, 0.9397], ["O", "8f", 0.1664, 0.2271, 0.2577]], "relaxed_in": "r²SCAN", "starting_structure": "a calculated one from the Materials Project"}, "values": {"r²SCAN_gap_without_the_coupling_eV": 6.36, "r²SCAN_gap_with_the_coupling_eV": 6.36, "valence_top_at": "near k = (0.5, 0, −0.25)", "conduction_bottom_at": "Γ", "valence_spin_splitting_meV": 0, "valence_spin_splitting_coefficient_α_eV_Å": 0, "conduction_spin_splitting_meV": 0, "conduction_spin_splitting_coefficient_α_eV_Å": 0}, "ground_state": {"method": "r²SCAN", "program": "dft", "energy_above_hull_meV_per_atom": 0, "magnetic_order": "none"}, "notes_on_the_results": {"notes": ["Without the coupling, neither edge is a threefold level that lies clear of the other bands, so no split-off energy is given.", "The remaining notes are on the crystal's structure and ground state.", "The crystal's relaxation began in space group P2_1/c with 52 atoms in the primitive cell, and ended within 0.03 Å of the higher symmetry of space group C2/c."]}, "run_times": {"this_property": ["r²SCAN+SOC single point with band energies (26 atoms, 36 k-points, with a search for the band edges over many further k-points): 17 s on 16 vCPUs (AMD EPYC)."]}}